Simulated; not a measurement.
{"formula": "Sr7H12Cl2", "space_group": "P-6", "property": "electric field gradients and quadrupole couplings", "method": {"name": "r²SCAN", "program": "dft", "known_error": "In our tests on 74 crystals, 83 quadrupole couplings of various elements lay typically 10% from the measured ones, and within 25% four times in five, though small ones can be far off."}, "notes": ["The gradients are for atoms at rest. Vzz is the tensor's principal value of largest size. A coupling is the size of eQVzz/h, for the isotope's tabulated quadrupole moment Q (Stone, IAEA, INDC(NDS)-0833, 2021). A site's number counts its element's sites in the structure's order.", "Our tests had no ²H.", "The remaining notes are on the crystal's structure and ground state.", "The gap in r²SCAN is typically 20 to 30% too narrow, by our tests."], "caution": "Some of these results are doubtful; see the notes after them.", "structure": {"cell": {"a": 9.962, "c": 3.933}, "sites": [["Sr", "1a", 0, 0, 0], ["Sr", "3j", 0.4123, 0.1077, 0], ["Sr", "3k", 0.1172, 0.7174, 0.5], ["H", "3j", 0.1188, 0.2766, 0], ["H", "3j", 0.4248, 0.3652, 0], ["H", "3k", 0.0489, 0.4396, 0.5], ["H", "3k", 0.2161, 0.113, 0.5], ["Cl", "1c", "1/3", "2/3", 0], ["Cl", "1f", "2/3", "1/3", 0.5]], "relaxed_in": "r²SCAN", "starting_structure": "a calculated one from the Materials Project"}, "values": {"sites": {"Sr1": {"Vzz_1e21_V_per_m2": 3.26, "asymmetry": 0.0, "isotope": "87Sr", "quadrupole_coupling_size_MHz": 24.0, "highest_NQR_line_MHz": 4.01}, "Sr2": {"Vzz_1e21_V_per_m2": -2.45, "asymmetry": 0.09, "isotope": "87Sr", "quadrupole_coupling_size_MHz": 18.1, "highest_NQR_line_MHz": 3.01}, "Sr3": {"Vzz_1e21_V_per_m2": 3.74, "asymmetry": 0.28, "isotope": "87Sr", "quadrupole_coupling_size_MHz": 27.6, "highest_NQR_line_MHz": 4.57}, "H1": {"Vzz_1e21_V_per_m2": 0.067, "asymmetry": 0.32, "isotope": "2H", "quadrupole_coupling_size_MHz": 0.0046, "highest_NQR_line_MHz": 0.0038}, "H2": {"Vzz_1e21_V_per_m2": -0.044, "asymmetry": 0.92, "isotope": "2H", "quadrupole_coupling_size_MHz": 0.0031, "highest_NQR_line_MHz": 0.003}, "H3": {"Vzz_1e21_V_per_m2": -0.036, "asymmetry": 0.13, "isotope": "2H", "quadrupole_coupling_size_MHz": 0.0025, "highest_NQR_line_MHz": 0.0019}, "H4": {"Vzz_1e21_V_per_m2": -0.03, "asymmetry": 0.78, "isotope": "2H", "quadrupole_coupling_size_MHz": 0.002, "highest_NQR_line_MHz": 0.0019}, "Cl1": {"Vzz_1e21_V_per_m2": 1.25, "asymmetry": 0.0, "Vzz_axis": "along c", "isotope": "35Cl", "quadrupole_coupling_size_MHz": 2.47, "highest_NQR_line_MHz": 1.23}, "Cl2": {"Vzz_1e21_V_per_m2": 1.32, "asymmetry": 0.0, "Vzz_axis": "along c", "isotope": "35Cl", "quadrupole_coupling_size_MHz": 2.61, "highest_NQR_line_MHz": 1.3}}}, "ground_state": {"method": "r²SCAN", "program": "dft", "energy_above_hull_meV_per_atom": 0, "magnetic_order": "none"}, "notes_on_the_results": {"notes": ["By Löwdin's projections, Cl1's p orbital along the axis of Vzz holds 1.80 electrons, and the two across it 1.81 each on average; Cl2's p orbital along the axis of Vzz holds 1.79 electrons, and the two across it 1.81 each on average. These counts move charge from anions to cations, so they compare only between sites with like neighbours, and to about 0.03 electron. In our tests an imbalance of under 0.2 electron followed the gradient poorly.", "Where the asymmetry is near 1, Vzz's sign and axis say little."]}, "run_times": {"this_property": ["r²SCAN single point with electric field gradients (21 atoms, 160 k-points): 23 s on 4 vCPUs (AMD EPYC).", "r²SCAN single point (21 atoms, 160 k-points): 20 s on 4 vCPUs (AMD EPYC).", "Together these used 2.9 vCPU-minutes."]}}